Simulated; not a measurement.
{"formula": "Nb2Rh9Ga", "space_group": "P4/mmm", "property": "orbital make-up of the electronic states", "method": {"name": "r²SCAN, with Löwdin's projections of the states", "program": "our DFT code", "known_error": "In our tests on 61 crystals, our DFT code and VASP agreed within 0.05 eV on a centre and 1 point on a share nine times in ten, but another choice of orbitals often changes a share by 10 to 60% of itself, and typically moves a centre by 0.1 eV, or by 0.3 for an early metal's d and 0.7 for a metal's p."}, "notes": ["Our DFT code projects the states on free atoms' orbitals, made orthogonal by Löwdin's method, and our own script averages over energy, so counts and shares are approximate.", "A shell's centre is the mean energy of the middle 80% of its filled states, over all its element's atoms, and its marks are the means around their 10% and 90% points. Its count includes its share of the bonds, so a formally empty shell has one too.", "Energies are from the Fermi level, and states are counted down to −12 eV, or −17 for Nb 4d, Ga 4s and Ga 4p. A shell may have gaps between its marks, so its centre is a mean and needn't be a level. Weight in a distant band can pull a mark far out, and the centre too.", "Densities of states are of both spins, and are converged to about 5%, except beside narrow peaks and in dips. Those at the Fermi level are averaged over about 0.1 eV, so beside a steep edge they take in its tail.", "The rest of the states lies in shells that aren't named, such as most elements' outer s, or in no orbital, as between the atoms. Most metals' empty p shells aren't projected on, so their neighbours' counts and shares take in part of that weight."], "structure": {"cell": {"a": 3.861, "c": 11.475}, "sites": [["Nb", "2g", 0, 0, 0.3275], ["Rh", "1c", 0.5, 0.5, 0], ["Rh", "2e", 0, 0.5, 0.5], ["Rh", "2h", 0.5, 0.5, 0.3334], ["Rh", "4i", 0, 0.5, 0.1653], ["Ga", "1a", 0, 0, 0]], "relaxed_in": "r²SCAN", "starting_structure": "a calculated one from the Alexandria database"}, "values": {"filled_shells": {"Nb 4d": {"electrons_per_atom": 4.0, "centre_eV": -3.19, "lower_mark_eV": -5.3, "upper_mark_eV": -0.8}, "Rh 4d": {"electrons_per_atom": 8.2, "centre_eV": -2.86, "lower_mark_eV": -5.1, "upper_mark_eV": -0.8}, "Ga 4s": {"electrons_per_atom": 1.2, "centre_eV": -6.81, "lower_mark_eV": -8.7, "upper_mark_eV": -0.9}, "Ga 4p": {"electrons_per_atom": 2.1, "centre_eV": -3.95, "lower_mark_eV": -5.9, "upper_mark_eV": -1.2}}, "states_at_the_fermi_level_per_eV_per_atom": 0.64, "mean_states_per_eV_per_atom_in_ranges_from_the_fermi_level": {"−1.5 to 0 eV": 1.18, "−0.3 to 0 eV": 0.78, "0 to 0.3 eV": 0.62, "0 to 1.5 eV": 0.54}, "shares_at_the_fermi_level_percent": {"Rh 4d": 72, "Nb 4d": 12, "Ga 4p": 2, "Ga 4s": 1, "the rest": 13}, "states_at_the_fermi_level_per_eV_per_atom_of_its_element": {"Nb 4d": 0.44, "Rh 4d": 0.61, "Ga 4s": 0.084, "Ga 4p": 0.15}}, "ground_state": {"method": "r²SCAN", "program": "our DFT code", "energy_above_hull_meV_per_atom": 8, "magnetic_order": "none"}, "notes_on_the_results": {"notes": ["Within 1.5 eV of the Fermi level the density of states, per eV and atom and averaged over about 0.1 eV, is highest (1.59) at −1.35 eV. Within 1.5 eV of the Fermi level it is lowest (0.23) at +1.15 eV."]}, "run_times": {"this_property": ["Our DFT code, r²SCAN single point with density of states (12 atoms, 243 k-points, 1,734-point k-mesh for the density of states): 26 s on 16 vCPUs (Intel Xeon)."]}}